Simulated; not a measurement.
{"formula": "La2Ag", "space_group": "I4/mmm", "property": "magnetic ground state among collinear orders", "method": {"name": "r²SCAN", "program": "dft", "known_error": "On metals with no moment on V to Ni or in an f shell in our tests, it told rightly whether a magnet has a net moment or is an antiferromagnet in 4 of 7, gave moments to 7 of 18 that have no magnetic order, and made weak magnets' moments several times too large. Its competing phases and elements may have used any of our builds. Put on one zero, their energies agreed within 0.13 meV per atom in nine of ten, but about one magnetic run in fifty ended in another state."}, "notes": ["The moments are spins alone, and a site's is that within a sphere whose radius is about 0.4 of its atom's shortest bond.", "r²SCAN can give a metal moments that are too large, or that the real one lacks, and can choose the wrong order."], "caution": "Some of these results are doubtful; see the notes after them.", "values": {"magnetic_order": "ferromagnetic", "kind_of_order_is_decided_in_this_method": true, "net_moment_μB_per_formula_unit": 1.34, "magnetisation_T": 0.17, "site_moments_μB": {"La": 0.3}, "spin_polarisation_at_fermi_level_percent": -22, "list_of_orders": [{"order": "parallel spins", "energy_meV_per_magnetic_atom": 0}, {"order": "spins opposed in none of the La–La pairs at 3.75 Å and 3/8 at 3.83 Å (0.2 μB on La)", "energy_meV_per_magnetic_atom": 37}, {"order": "spins opposed in all of the La–La pairs at 3.75 Å and none at 3.83 Å", "energy_meV_per_magnetic_atom": 38}, {"order": "no moments", "energy_meV_per_magnetic_atom": 52}]}, "structure": {"cell": {"a": 3.832, "c": 12.891}, "sites": [["La", "4e", 0, 0, 0.3548], ["Ag", "2a", 0, 0, 0]], "relaxed_in": "r²SCAN", "starting_structure": "a calculated one from the Alexandria database"}, "ground_state": {"method": "r²SCAN", "program": "dft", "energy_above_hull_meV_per_atom": 0}, "notes_on_the_results": {"notes": ["By their coarse meshes of k-points, the list's energies can be several meV off.", "The polarisation is averaged over about 0.1 eV, and is negative since it favours the minority spin.", "This is the lowest state found from ten collinear starts. The list's distances and energies, per La, are from rougher runs with fewer k-points, on the structure relaxed from parallel spins. With the two compared states relaxed and with the full k-points, the best other state (spins opposed in all of the pairs at 3.75 Å and none at 3.83 Å) lies 36 meV per La higher."]}}